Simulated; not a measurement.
{"material": "amorphous In₂Si₂O₇ on GaN", "family": "amorphous insulators on GaN and silicon carbide", "design": {"channel": "GaN", "host": "In", "guest": "Si", "share": 0.5, "nitrogen": 0}, "what": "one periodic stack of amorphous In₂Si₂O₇ and GaN(0001), with two interfaces", "formula": "Ga120In22H18N120O86Si22", "method": "Quenched from the melt with the learned potential PET-MAD, and partly relaxed in r²SCAN with the channel's inner planes held. The barriers use this stack's line-up, HSE06 edges for the channel, and dielectric-dependent PBE0 edges for the vibrating glass. The channel is two mirrored halves, whose backs are capped with hydrogen and face each other across a gap.", "check_against_measurements": {"summary": "Barriers for holes were compared with 18 photoemission values from three groups, mostly of simple oxides on GaN. A change of insulator within one group's values was 0.63 eV off, against 1.03 eV for predicting no change, but among the metal oxides alone it was hardly better than predicting no change. Barriers for electrons failed the same check (1.6 eV off, no better than no change), and oxynitrides, the interface's own dipole and the other properties are unchecked.", "properties": {"barrier for holes": {"bar": "missed, with an error in a change of 0.63 eV, where 0.5 was allowed and predicting no change gives 1.03", "least_change_taken_as_resolved": "0.65 eV"}}, "failed": {"barrier for electrons": "an error in a change of 1.63 eV, against a bar of 0.50 and 1.60 for predicting no change"}}, "known_limit": "Against 12 measured cases on GaN and SiC, ten of this method's conduction edges were within about 0.8 eV, as often high as low. MgO's was about 3 eV too low, and that of an oxide of Al and Ti 1.5 eV too high. So a change in the barrier for electrons between insulators was no better than predicting none.", "caveats": ["By our own rule, a cell is partly crystallised if its cations' strongest Bragg peak is over half a perfect crystal's. Glassy ones have 0.15 to 0.4 of it, and some lie between.", "The hybrid's gaps of these glasses can miss those of real films by about 2 eV either way. Silica's is 9.9 eV against a measured 8.9 (Afanas'ev and Stesmans, 2000), and MgO's barriers on GaN are 2.3 eV for holes and 0.1 for electrons, against a measured 1.2 and 2.8 (Supardan and colleagues, 2019)."], "against_photoemission": "This very pair wasn't compared. In the check's SiO₂ on GaN, the barrier for holes is within 0.1 eV of the median of 2 series of measurements (whose values span 1.2 eV). This design may miss by another amount.", "quench_ps": 13.8, "partly_crystallised": false, "strongest_bragg_peak_of_the_cations": 0.204, "barriers_ev": {"electrons": 0.106, "holes": 1.931}, "r2scan_gap_at_one_k_point_ev": 1.702, "largest_force_left_ev_angstrom": 0.134, "structure_from_learned_potential": {"lattice_angstrom": [[9.567, 5.524, 0.0], [-9.567, 5.524, 0.0], [0.0, 0.0, 47.798]], "sites_fractional": [["Ga", 0.0014, 0.5004, 0.587], ["Ga", 0.1684, 0.8309, 0.5888], ["Ga", 0.9983, 0.9999, 0.5879], ["Ga", 0.1586, 0.3293, 0.5885], ["Ga", 0.3316, 0.6625, 0.5855], ["Ga", 0.3334, 0.1674, 0.587], ["Ga", 0.4924, 0.4927, 0.5855], ["Ga", 0.6659, 0.83, 0.5847], ["Ga", 0.4978, 0.0019, 0.5889], ["Ga", 0.6703, 0.3307, 0.5858], ["Ga", 0.8296, 0.659, 0.5874], ["Ga", 0.8293, 0.1638, 0.587], ["N", 0.1671, 0.6666, 0.5733], ["N", 0.3305, 0.9996, 0.5739], ["N", 0.1638, 0.1636, 0.5741], ["N", 0.3272, 0.4928, 0.5728], ["N", 0.4998, 0.8344, 0.5743], ["N", 0.502, 0.331, 0.5733], ["N", 0.6629, 0.6603, 0.5737], ["N", 0.8338, 0.9969, 0.5726], ["N", 0.6624, 0.161, 0.5731], ["N", 0.8347, 0.5003, 0.5722], ["N", 0.9979, 0.8304, 0.5762], ["N", 0.9936, 0.3314, 0.5734], ["Ga", 0.1662, 0.6667, 0.5328], ["Ga", 0.3331, 0.0, 0.5333], ["Ga", 0.1662, 0.1664, 0.5333], ["Ga", 0.3318, 0.4984, 0.5325], ["Ga", 0.4999, 0.8344, 0.533], ["Ga", 0.5005, 0.3326, 0.5326], ["Ga", 0.6665, 0.6654, 0.5327], ["Ga", 0.8342, 0.0003, 0.5324], ["Ga", 0.666, 0.1654, 0.5328], ["Ga", 0.8338, 0.5001, 0.5324], ["Ga", 0.0001, 0.8332, 0.5339], ["Ga", 0.9991, 0.3333, 0.533], ["N", 0.0, 0.5, 0.5193], ["N", 0.1667, 0.8333, 0.5193], ["N", 0.0, 0.0, 0.5193], ["N", 0.1667, 0.3333, 0.5193], ["N", 0.3333, 0.6667, 0.5193], ["N", 0.3333, 0.1667, 0.5193], ["N", 0.5, 0.5, 0.5193], ["N", 0.6667, 0.8333, 0.5193], ["N", 0.5, 0.0, 0.5193], ["N", 0.6667, 0.3333, 0.5193], ["N", 0.8333, 0.6667, 0.5193], ["N", 0.8333, 0.1667, 0.5193], ["Ga", 0.0, 0.5, 0.4783], ["Ga", 0.1667, 0.8333, 0.4783], ["Ga", 0.0, 0.0, 0.4783], ["Ga", 0.1667, 0.3333, 0.4783], ["Ga", 0.3333, 0.6667, 0.4783], ["Ga", 0.3333, 0.1667, 0.4783], ["Ga", 0.5, 0.5, 0.4783], ["Ga", 0.6667, 0.8333, 0.4783], ["Ga", 0.5, 0.0, 0.4783], ["Ga", 0.6667, 0.3333, 0.4783], ["Ga", 0.8333, 0.6667, 0.4783], ["Ga", 0.8333, 0.1667, 0.4783], ["N", 0.1667, 0.6667, 0.4649], ["N", 0.3333, 1.0, 0.4649], ["N", 0.1667, 0.1667, 0.4649], ["N", 0.3333, 0.5, 0.4649], ["N", 0.5, 0.8333, 0.4649], ["N", 0.5, 0.3333, 0.4649], ["N", 0.6667, 0.6667, 0.4649], ["N", 0.8333, 1.0, 0.4649], ["N", 0.6667, 0.1667, 0.4649], ["N", 0.8333, 0.5, 0.4649], ["N", 0.0, 0.8333, 0.4649], ["N", 1.0, 0.3333, 0.4649], ["Ga", 0.1667, 0.6667, 0.424], ["Ga", 0.3333, 1.0, 0.424], ["Ga", 0.1667, 0.1667, 0.424], ["Ga", 0.3333, 0.5, 0.424], ["Ga", 0.5, 0.8333, 0.424], ["Ga", 0.5, 0.3333, 0.424], ["Ga", 0.6667, 0.6667, 0.424], ["Ga", 0.8333, 1.0, 0.424], ["Ga", 0.6667, 0.1667, 0.424], ["Ga", 0.8333, 0.5, 0.424], ["Ga", 0.0, 0.8333, 0.424], ["Ga", 1.0, 0.3333, 0.424], ["N", 0.0, 0.5, 0.4106], ["N", 0.1667, 0.8333, 0.4106], ["N", 0.0, 0.0, 0.4106], ["N", 0.1667, 0.3333, 0.4106], ["N", 0.3333, 0.6667, 0.4106], ["N", 0.3333, 0.1667, 0.4106], ["N", 0.5, 0.5, 0.4106], ["N", 0.6667, 0.8333, 0.4106], ["N", 0.5, 0.0, 0.4106], ["N", 0.6667, 0.3333, 0.4106], ["N", 0.8333, 0.6667, 0.4106], ["N", 0.8333, 0.1667, 0.4106], ["Ga", 0.0, 0.5, 0.3697], ["Ga", 0.1667, 0.8333, 0.3697], ["Ga", 0.0, 0.0, 0.3697], ["Ga", 0.1667, 0.3333, 0.3697], ["Ga", 0.3333, 0.6667, 0.3697], ["Ga", 0.3333, 0.1667, 0.3697], ["Ga", 0.5, 0.5, 0.3697], ["Ga", 0.6667, 0.8333, 0.3697], ["Ga", 0.5, 0.0, 0.3697], ["Ga", 0.6667, 0.3333, 0.3697], ["Ga", 0.8333, 0.6667, 0.3697], ["Ga", 0.8333, 0.1667, 0.3697], ["N", 0.1667, 0.6667, 0.3563], ["N", 0.3333, 1.0, 0.3563], ["N", 0.1667, 0.1667, 0.3563], ["N", 0.3333, 0.5, 0.3563], ["N", 0.5, 0.8333, 0.3563], ["N", 0.5, 0.3333, 0.3563], ["N", 0.6667, 0.6667, 0.3563], ["N", 0.8333, 1.0, 0.3563], ["N", 0.6667, 0.1667, 0.3563], ["N", 0.8333, 0.5, 0.3563], ["N", 0.0, 0.8333, 0.3563], ["N", 1.0, 0.3333, 0.3563], ["H", 0.3333, 1.0, 0.3349], ["H", 0.1667, 0.1667, 0.3349], ["H", 0.3333, 0.5, 0.3349], ["H", 0.5, 0.8333, 0.3349], ["H", 0.6667, 0.6667, 0.3349], ["H", 0.6667, 0.1667, 0.3349], ["H", 0.8333, 0.5, 0.3349], ["H", 0.0, 0.8333, 0.3349], ["H", 1.0, 0.3333, 0.3349], ["Ga", 0.9996, 0.5045, 0.0018], ["Ga", 0.1649, 0.8338, 0.9999], ["Ga", 0.0001, 0.0008, 0.9987], ["Ga", 0.1694, 0.3409, 0.9995], ["Ga", 0.3304, 0.6697, 0.0004], ["Ga", 0.3342, 0.1672, 0.9973], ["Ga", 0.5052, 0.4996, 0.0], ["Ga", 0.6566, 0.8243, 0.9982], ["Ga", 0.5042, 0.0015, 0.0004], ["Ga", 0.6681, 0.3341, 0.0035], ["Ga", 0.833, 0.6681, 0.0011], ["Ga", 0.8324, 0.1698, 0.0026], ["N", 0.1662, 0.6711, 0.0151], ["N", 0.334, 0.0014, 0.0118], ["N", 0.1688, 0.1714, 0.0119], ["N", 0.3382, 0.5029, 0.0124], ["N", 0.4977, 0.8329, 0.0136], ["N", 0.4966, 0.3306, 0.0133], ["N", 0.6667, 0.666, 0.014], ["N", 0.8284, 0.9961, 0.0113], ["N", 0.6671, 0.1672, 0.0159], ["N", 0.831, 0.5011, 0.0153], ["N", 0.0006, 0.8381, 0.014], ["N", 0.0024, 0.3367, 0.0138], ["Ga", 0.167, 0.6679, 0.0548], ["Ga", 0.3333, 0.0003, 0.0534], ["Ga", 0.1674, 0.1674, 0.0533], ["Ga", 0.3342, 0.5006, 0.0538], ["Ga", 0.4999, 0.8332, 0.0541], ["Ga", 0.4986, 0.3326, 0.0542], ["Ga", 0.6669, 0.6667, 0.0543], ["Ga", 0.8324, 0.9982, 0.0534], ["Ga", 0.6664, 0.1663, 0.0556], ["Ga", 0.8333, 0.5006, 0.0552], ["Ga", 0.0005, 0.8342, 0.0543], ["Ga", 0.0009, 0.3343, 0.0546], ["N", 0.0, 0.5, 0.0677], ["N", 0.1667, 0.8333, 0.0677], ["N", 0.0, 0.0, 0.0677], ["N", 0.1667, 0.3333, 0.0677], ["N", 0.3333, 0.6667, 0.0677], ["N", 0.3333, 0.1667, 0.0677], ["N", 0.5, 0.5, 0.0677], ["N", 0.6667, 0.8333, 0.0677], ["N", 0.5, 0.0, 0.0677], ["N", 0.6667, 0.3333, 0.0677], ["N", 0.8333, 0.6667, 0.0677], ["N", 0.8333, 0.1667, 0.0677], ["Ga", 0.0, 0.5, 0.1087], ["Ga", 0.1667, 0.8333, 0.1087], ["Ga", 0.0, 0.0, 0.1087], ["Ga", 0.1667, 0.3333, 0.1087], ["Ga", 0.3333, 0.6667, 0.1087], ["Ga", 0.3333, 0.1667, 0.1087], ["Ga", 0.5, 0.5, 0.1087], ["Ga", 0.6667, 0.8333, 0.1087], ["Ga", 0.5, 0.0, 0.1087], ["Ga", 0.6667, 0.3333, 0.1087], ["Ga", 0.8333, 0.6667, 0.1087], ["Ga", 0.8333, 0.1667, 0.1087], ["N", 0.1667, 0.6667, 0.1221], ["N", 0.3333, 1.0, 0.1221], ["N", 0.1667, 0.1667, 0.1221], ["N", 0.3333, 0.5, 0.1221], ["N", 0.5, 0.8333, 0.1221], ["N", 0.5, 0.3333, 0.1221], ["N", 0.6667, 0.6667, 0.1221], ["N", 0.8333, 1.0, 0.1221], ["N", 0.6667, 0.1667, 0.1221], ["N", 0.8333, 0.5, 0.1221], ["N", 0.0, 0.8333, 0.1221], ["N", 1.0, 0.3333, 0.1221], ["Ga", 0.1667, 0.6667, 0.163], ["Ga", 0.3333, 1.0, 0.163], ["Ga", 0.1667, 0.1667, 0.163], ["Ga", 0.3333, 0.5, 0.163], ["Ga", 0.5, 0.8333, 0.163], ["Ga", 0.5, 0.3333, 0.163], ["Ga", 0.6667, 0.6667, 0.163], ["Ga", 0.8333, 1.0, 0.163], ["Ga", 0.6667, 0.1667, 0.163], ["Ga", 0.8333, 0.5, 0.163], ["Ga", 0.0, 0.8333, 0.163], ["Ga", 1.0, 0.3333, 0.163], ["N", 0.0, 0.5, 0.1764], ["N", 0.1667, 0.8333, 0.1764], ["N", 0.0, 0.0, 0.1764], ["N", 0.1667, 0.3333, 0.1764], ["N", 0.3333, 0.6667, 0.1764], ["N", 0.3333, 0.1667, 0.1764], ["N", 0.5, 0.5, 0.1764], ["N", 0.6667, 0.8333, 0.1764], ["N", 0.5, 0.0, 0.1764], ["N", 0.6667, 0.3333, 0.1764], ["N", 0.8333, 0.6667, 0.1764], ["N", 0.8333, 0.1667, 0.1764], ["Ga", 0.0, 0.5, 0.2173], ["Ga", 0.1667, 0.8333, 0.2173], ["Ga", 0.0, 0.0, 0.2173], ["Ga", 0.1667, 0.3333, 0.2173], ["Ga", 0.3333, 0.6667, 0.2173], ["Ga", 0.3333, 0.1667, 0.2173], ["Ga", 0.5, 0.5, 0.2173], ["Ga", 0.6667, 0.8333, 0.2173], ["Ga", 0.5, 0.0, 0.2173], ["Ga", 0.6667, 0.3333, 0.2173], ["Ga", 0.8333, 0.6667, 0.2173], ["Ga", 0.8333, 0.1667, 0.2173], ["N", 0.1667, 0.6667, 0.2307], ["N", 0.3333, 1.0, 0.2307], ["N", 0.1667, 0.1667, 0.2307], ["N", 0.3333, 0.5, 0.2307], ["N", 0.5, 0.8333, 0.2307], ["N", 0.5, 0.3333, 0.2307], ["N", 0.6667, 0.6667, 0.2307], ["N", 0.8333, 1.0, 0.2307], ["N", 0.6667, 0.1667, 0.2307], ["N", 0.8333, 0.5, 0.2307], ["N", 0.0, 0.8333, 0.2307], ["N", 1.0, 0.3333, 0.2307], ["H", 0.3333, 1.0, 0.2521], ["H", 0.1667, 0.1667, 0.2521], ["H", 0.3333, 0.5, 0.2521], ["H", 0.5, 0.8333, 0.2521], ["H", 0.6667, 0.6667, 0.2521], ["H", 0.6667, 0.1667, 0.2521], ["H", 0.8333, 0.5, 0.2521], ["H", 0.0, 0.8333, 0.2521], ["H", 1.0, 0.3333, 0.2521], ["In", 0.4727, 0.0229, 0.7418], ["O", 0.8031, 0.6096, 0.6268], ["Si", 0.6772, 0.1709, 0.9517], ["O", 0.5919, 0.7512, 0.9632], ["In", 0.1205, 0.0156, 0.8356], ["O", 0.1574, 0.3709, 0.9602], ["O", 0.3857, 0.5533, 0.9294], ["O", 0.5698, 0.3797, 0.6599], ["O", 0.8529, 0.0349, 0.7298], ["O", 0.3177, 0.3262, 0.6695], ["O", 0.0704, 0.5213, 0.73], ["In", 0.6286, 0.3645, 0.76], ["O", 0.3047, 0.0166, 0.6695], ["In", 0.2577, 0.7813, 0.8096], ["O", 0.0283, 0.1257, 0.8165], ["O", 0.9935, 0.5316, 0.6247], ["O", 0.256, 0.4549, 0.7507], ["Si", 0.1086, 0.1919, 0.8781], ["Si", 0.779, 0.7092, 0.8324], ["O", 0.9925, 0.5404, 0.9654], ["O", 0.9189, 0.4595, 0.8833], ["Si", 0.0109, 0.8286, 0.7893], ["O", 0.9497, 0.0502, 0.8729], ["O", 0.743, 0.1099, 0.8669], ["Si", 0.9868, 0.6714, 0.9522], ["O", 0.7341, 0.5383, 0.7319], ["In", 0.5103, 0.7433, 0.8006], ["O", 0.0977, 0.3243, 0.8645], ["O", 0.5211, 0.5721, 0.8669], ["O", 0.2697, 0.9892, 0.7349], ["O", 0.7017, 0.8227, 0.6236], ["O", 0.6059, 0.2454, 0.8442], ["O", 0.9483, 0.7947, 0.8226], ["O", 0.7811, 0.9709, 0.6693], ["O", 0.67, 0.8544, 0.8826], ["O", 0.485, 0.1493, 0.7779], ["O", 0.3745, 0.8204, 0.6633], ["O", 0.1084, 0.3131, 0.6245], ["O", 0.8528, 0.4644, 0.6705], ["In", 0.127, 0.194, 0.6533], ["O", 0.4729, 0.0141, 0.6267], ["O", 0.7797, 0.1524, 0.8004], ["O", 0.9509, 0.7992, 0.7193], ["O", 0.4048, 0.9403, 0.8857], ["Si", 0.5444, 0.6236, 0.942], ["O", 0.667, 0.907, 0.7703], ["O", 0.7913, 0.7183, 0.8669], ["O", 0.2873, 0.6063, 0.8135], ["O", 0.7137, 0.8048, 0.8205], ["Si", 0.7945, 0.015, 0.8853], ["O", 0.4303, 0.3467, 0.7532], ["O", 0.7859, 0.0972, 0.6228], ["In", 0.5771, 0.1068, 0.812], ["O", 0.5823, 0.9315, 0.7209], ["O", 0.7384, 0.634, 0.685], ["O", 0.6576, 0.2035, 0.9202], ["O", 0.6569, 0.301, 0.9655], ["Si", 0.3449, 0.6543, 0.6552], ["O", 0.6488, 0.6535, 0.9159], ["O", 0.1387, 0.1957, 0.9115], ["Si", 0.052, 0.5781, 0.8997], ["O", 0.3339, 0.2027, 0.6248], ["Si", 0.8377, 0.4814, 0.6359], ["In", 0.851, 0.9928, 0.7953], ["In", 0.668, 0.3986, 0.696], ["In", 0.166, 0.7394, 0.743], ["O", 0.1655, 0.9358, 0.8964], ["O", 0.8319, 0.2035, 0.9639], ["O", 0.9904, 0.6561, 0.919], ["In", 0.1659, 0.0159, 0.9344], ["O", 0.6054, 0.2363, 0.7247], ["O", 0.2166, 0.5382, 0.6723], ["Si", 0.6508, 0.6982, 0.8831], ["Si", 0.2426, 0.8702, 0.8779], ["O", 0.1931, 0.8407, 0.6268], ["O", 0.1697, 0.6998, 0.8802], ["O", 0.4959, 0.6807, 0.668], ["O", 0.1289, 0.5087, 0.918], ["O", 0.0205, 0.0333, 0.9605], ["O", 0.7891, 0.3838, 0.7835], ["O", 0.722, 0.3373, 0.6222], ["Si", 0.7868, 0.6943, 0.7167], ["In", 0.1698, 0.3792, 0.8209], ["O", 0.2219, 0.8951, 0.8441], ["O", 0.229, 0.1835, 0.8607], ["Si", 0.2377, 0.526, 0.9426], ["In", 0.5234, 0.3196, 0.9357], ["In", 0.5606, 0.1362, 0.8825], ["O", 0.3418, 0.1661, 0.9575], ["O", 0.5575, 0.0236, 0.9638], ["In", 0.0557, 0.5555, 0.6854], ["O", 0.0462, 0.2853, 0.7154], ["O", 0.9953, 0.3239, 0.7684], ["In", 0.1406, 0.9361, 0.6981], ["O", 0.3392, 0.6458, 0.6225], ["O", 0.1657, 0.9734, 0.7946], ["Si", 0.0171, 0.1256, 0.7208], ["O", 0.5046, 0.5906, 0.7765], ["O", 0.0607, 0.7157, 0.7818], ["O", 0.9027, 0.8561, 0.7732], ["O", 0.0595, 0.0762, 0.6915], ["Si", 0.4222, 0.3367, 0.6454], ["O", 0.8173, 0.0673, 0.9169], ["O", 0.1278, 0.8267, 0.961], ["O", 0.5143, 0.3036, 0.8934], ["Si", 0.3743, 0.4427, 0.7693], ["In", 0.572, 0.418, 0.8561], ["Si", 0.096, 0.397, 0.7411], ["In", 0.5784, 0.8924, 0.6786], ["Si", 0.8137, 0.981, 0.6361], ["O", 0.5348, 0.4892, 0.9604], ["In", 0.2755, 0.1362, 0.7653], ["O", 0.6974, 0.5464, 0.824], ["O", 0.4762, 0.8977, 0.8192], ["O", 0.6889, 0.7619, 0.7257], ["Si", 0.7017, 0.9044, 0.7375], ["Si", 0.3317, 0.9318, 0.6454], ["O", 0.8517, 0.6772, 0.9632], ["In", 0.9894, 0.1855, 0.9403], ["O", 0.9807, 0.3916, 0.8189], ["O", 0.9716, 0.0063, 0.6286], ["O", 0.4811, 0.4801, 0.6247], ["O", 0.1559, 0.7545, 0.7003], ["In", 0.6459, 0.6366, 0.6487], ["O", 0.35, 0.8262, 0.7662], ["O", 0.1083, 0.13, 0.7467], ["O", 0.2805, 0.6516, 0.964], ["In", 0.8991, 0.3099, 0.8578], ["O", 0.2972, 0.3384, 0.7963], ["Si", 0.8823, 0.3167, 0.791]]}, "structure_after_r2scan": {"lattice_angstrom": [[9.567, 5.524, 0.0], [-9.567, 5.524, 0.0], [0.0, 0.0, 47.798]], "sites_fractional": [["Ga", 0.0029, 0.5002, 0.5871], ["Ga", 0.1706, 0.8311, 0.5887], ["Ga", 0.0003, 1.0, 0.5876], ["Ga", 0.1598, 0.3291, 0.5884], ["Ga", 0.3339, 0.6626, 0.5856], ["Ga", 0.3349, 0.168, 0.5869], ["Ga", 0.4942, 0.4927, 0.586], ["Ga", 0.6674, 0.8301, 0.5847], ["Ga", 0.499, 0.0016, 0.5885], ["Ga", 0.6719, 0.3305, 0.5855], ["Ga", 0.8311, 0.6587, 0.5873], ["Ga", 0.8301, 0.1633, 0.5868], ["N", 0.1689, 0.6662, 0.5736], ["N", 0.3319, 1.0, 0.5739], ["N", 0.1654, 0.1639, 0.574], ["N", 0.3292, 0.4929, 0.5731], ["N", 0.5015, 0.8345, 0.5742], ["N", 0.5036, 0.3315, 0.5734], ["N", 0.6644, 0.6602, 0.574], ["N", 0.8353, 0.9968, 0.5726], ["N", 0.6638, 0.1608, 0.5729], ["N", 0.8368, 0.5006, 0.5722], ["N", 0.9996, 0.8301, 0.5763], ["N", 0.9948, 0.3311, 0.5735], ["Ga", 0.1665, 0.6666, 0.5329], ["Ga", 0.3333, 0.0001, 0.5332], ["Ga", 0.1664, 0.1666, 0.5331], ["Ga", 0.3321, 0.4984, 0.5326], ["Ga", 0.5002, 0.8345, 0.533], ["Ga", 0.5006, 0.3328, 0.5326], ["Ga", 0.6666, 0.6653, 0.5327], ["Ga", 0.8344, 0.0004, 0.5323], ["Ga", 0.6661, 0.1653, 0.5327], ["Ga", 0.8342, 0.5002, 0.5323], ["Ga", 0.0003, 0.8331, 0.5338], ["Ga", 0.9992, 0.3333, 0.533], ["N", 0.0, 0.5, 0.5193], ["N", 0.1667, 0.8333, 0.5193], ["N", 0.0, 0.0, 0.5193], ["N", 0.1667, 0.3333, 0.5193], ["N", 0.3333, 0.6667, 0.5193], ["N", 0.3333, 0.1667, 0.5193], ["N", 0.5, 0.5, 0.5193], ["N", 0.6667, 0.8333, 0.5193], ["N", 0.5, 0.0, 0.5193], ["N", 0.6667, 0.3333, 0.5193], ["N", 0.8333, 0.6667, 0.5193], ["N", 0.8333, 0.1667, 0.5193], ["Ga", 0.0, 0.5, 0.4783], ["Ga", 0.1667, 0.8333, 0.4783], ["Ga", 0.0, 0.0, 0.4783], ["Ga", 0.1667, 0.3333, 0.4783], ["Ga", 0.3333, 0.6667, 0.4783], ["Ga", 0.3333, 0.1667, 0.4783], ["Ga", 0.5, 0.5, 0.4783], ["Ga", 0.6667, 0.8333, 0.4783], ["Ga", 0.5, 0.0, 0.4783], ["Ga", 0.6667, 0.3333, 0.4783], ["Ga", 0.8333, 0.6667, 0.4783], ["Ga", 0.8333, 0.1667, 0.4783], ["N", 0.1667, 0.6667, 0.4649], ["N", 0.3333, 1.0, 0.4649], ["N", 0.1667, 0.1667, 0.4649], ["N", 0.3333, 0.5, 0.4649], ["N", 0.5, 0.8333, 0.4649], ["N", 0.5, 0.3333, 0.4649], ["N", 0.6667, 0.6667, 0.4649], ["N", 0.8333, 1.0, 0.4649], ["N", 0.6667, 0.1667, 0.4649], ["N", 0.8333, 0.5, 0.4649], ["N", 0.0, 0.8333, 0.4649], ["N", 1.0, 0.3333, 0.4649], ["Ga", 0.1667, 0.6667, 0.424], ["Ga", 0.3333, 1.0, 0.424], ["Ga", 0.1667, 0.1667, 0.424], ["Ga", 0.3333, 0.5, 0.424], ["Ga", 0.5, 0.8333, 0.424], ["Ga", 0.5, 0.3333, 0.424], ["Ga", 0.6667, 0.6667, 0.424], ["Ga", 0.8333, 1.0, 0.424], ["Ga", 0.6667, 0.1667, 0.424], ["Ga", 0.8333, 0.5, 0.424], ["Ga", 0.0, 0.8333, 0.424], ["Ga", 1.0, 0.3333, 0.424], ["N", 0.0, 0.5, 0.4106], ["N", 0.1667, 0.8333, 0.4106], ["N", 0.0, 0.0, 0.4106], ["N", 0.1667, 0.3333, 0.4106], ["N", 0.3333, 0.6667, 0.4106], ["N", 0.3333, 0.1667, 0.4106], ["N", 0.5, 0.5, 0.4106], ["N", 0.6667, 0.8333, 0.4106], ["N", 0.5, 0.0, 0.4106], ["N", 0.6667, 0.3333, 0.4106], ["N", 0.8333, 0.6667, 0.4106], ["N", 0.8333, 0.1667, 0.4106], ["Ga", 0.0, 0.5, 0.3697], ["Ga", 0.1667, 0.8333, 0.3697], ["Ga", 0.0, 0.0, 0.3697], ["Ga", 0.1667, 0.3333, 0.3697], ["Ga", 0.3333, 0.6667, 0.3697], ["Ga", 0.3333, 0.1667, 0.3697], ["Ga", 0.5, 0.5, 0.3697], ["Ga", 0.6667, 0.8333, 0.3697], ["Ga", 0.5, 0.0, 0.3697], ["Ga", 0.6667, 0.3333, 0.3697], ["Ga", 0.8333, 0.6667, 0.3697], ["Ga", 0.8333, 0.1667, 0.3697], ["N", 0.1667, 0.6667, 0.3563], ["N", 0.3333, 1.0, 0.3563], ["N", 0.1667, 0.1667, 0.3563], ["N", 0.3333, 0.5, 0.3563], ["N", 0.5, 0.8333, 0.3563], ["N", 0.5, 0.3333, 0.3563], ["N", 0.6667, 0.6667, 0.3563], ["N", 0.8333, 1.0, 0.3563], ["N", 0.6667, 0.1667, 0.3563], ["N", 0.8333, 0.5, 0.3563], ["N", 0.0, 0.8333, 0.3563], ["N", 1.0, 0.3333, 0.3563], ["H", 0.3333, 1.0, 0.3349], ["H", 0.1667, 0.1667, 0.3349], ["H", 0.3333, 0.5, 0.3349], ["H", 0.5, 0.8333, 0.3349], ["H", 0.6667, 0.6667, 0.3349], ["H", 0.6667, 0.1667, 0.3349], ["H", 0.8333, 0.5, 0.3349], ["H", 0.0, 0.8333, 0.3349], ["H", 1.0, 0.3333, 0.3349], ["Ga", 0.9997, 0.5055, 0.0016], ["Ga", 0.1652, 0.8347, 0.9999], ["Ga", 0.0013, 0.0024, 0.9986], ["Ga", 0.1703, 0.3425, 0.9995], ["Ga", 0.3305, 0.671, 0.0004], ["Ga", 0.3344, 0.1684, 0.9974], ["Ga", 0.5055, 0.5014, 0.0003], ["Ga", 0.6576, 0.8259, 0.9982], ["Ga", 0.5047, 0.0032, 0.9998], ["Ga", 0.6688, 0.3352, 0.0028], ["Ga", 0.8337, 0.6695, 0.0009], ["Ga", 0.8334, 0.1705, 0.0025], ["N", 0.1663, 0.672, 0.015], ["N", 0.3345, 0.0024, 0.0116], ["N", 0.1696, 0.1731, 0.0119], ["N", 0.3386, 0.5046, 0.0125], ["N", 0.4986, 0.835, 0.0133], ["N", 0.498, 0.3321, 0.013], ["N", 0.6676, 0.6677, 0.0139], ["N", 0.8295, 0.9972, 0.0113], ["N", 0.6679, 0.1686, 0.0155], ["N", 0.8313, 0.5021, 0.015], ["N", 0.0013, 0.8393, 0.0138], ["N", 0.0032, 0.338, 0.0137], ["Ga", 0.1668, 0.668, 0.0548], ["Ga", 0.3334, 0.0002, 0.0534], ["Ga", 0.1674, 0.1676, 0.0534], ["Ga", 0.3341, 0.5007, 0.0539], ["Ga", 0.5, 0.8336, 0.054], ["Ga", 0.4989, 0.3327, 0.0542], ["Ga", 0.6671, 0.667, 0.0544], ["Ga", 0.8325, 0.9983, 0.0535], ["Ga", 0.6664, 0.1665, 0.0554], ["Ga", 0.8332, 0.5006, 0.055], ["Ga", 0.0004, 0.8342, 0.0542], ["Ga", 0.001, 0.3345, 0.0545], ["N", 0.0, 0.5, 0.0677], ["N", 0.1667, 0.8333, 0.0677], ["N", 0.0, 0.0, 0.0677], ["N", 0.1667, 0.3333, 0.0677], ["N", 0.3333, 0.6667, 0.0677], ["N", 0.3333, 0.1667, 0.0677], ["N", 0.5, 0.5, 0.0677], ["N", 0.6667, 0.8333, 0.0677], ["N", 0.5, 0.0, 0.0677], ["N", 0.6667, 0.3333, 0.0677], ["N", 0.8333, 0.6667, 0.0677], ["N", 0.8333, 0.1667, 0.0677], ["Ga", 0.0, 0.5, 0.1087], ["Ga", 0.1667, 0.8333, 0.1087], ["Ga", 0.0, 0.0, 0.1087], ["Ga", 0.1667, 0.3333, 0.1087], ["Ga", 0.3333, 0.6667, 0.1087], ["Ga", 0.3333, 0.1667, 0.1087], ["Ga", 0.5, 0.5, 0.1087], ["Ga", 0.6667, 0.8333, 0.1087], ["Ga", 0.5, 0.0, 0.1087], ["Ga", 0.6667, 0.3333, 0.1087], ["Ga", 0.8333, 0.6667, 0.1087], ["Ga", 0.8333, 0.1667, 0.1087], ["N", 0.1667, 0.6667, 0.1221], ["N", 0.3333, 1.0, 0.1221], ["N", 0.1667, 0.1667, 0.1221], ["N", 0.3333, 0.5, 0.1221], ["N", 0.5, 0.8333, 0.1221], ["N", 0.5, 0.3333, 0.1221], ["N", 0.6667, 0.6667, 0.1221], ["N", 0.8333, 1.0, 0.1221], ["N", 0.6667, 0.1667, 0.1221], ["N", 0.8333, 0.5, 0.1221], ["N", 0.0, 0.8333, 0.1221], ["N", 1.0, 0.3333, 0.1221], ["Ga", 0.1667, 0.6667, 0.163], ["Ga", 0.3333, 1.0, 0.163], ["Ga", 0.1667, 0.1667, 0.163], ["Ga", 0.3333, 0.5, 0.163], ["Ga", 0.5, 0.8333, 0.163], ["Ga", 0.5, 0.3333, 0.163], ["Ga", 0.6667, 0.6667, 0.163], ["Ga", 0.8333, 1.0, 0.163], ["Ga", 0.6667, 0.1667, 0.163], ["Ga", 0.8333, 0.5, 0.163], ["Ga", 0.0, 0.8333, 0.163], ["Ga", 1.0, 0.3333, 0.163], ["N", 0.0, 0.5, 0.1764], ["N", 0.1667, 0.8333, 0.1764], ["N", 0.0, 0.0, 0.1764], ["N", 0.1667, 0.3333, 0.1764], ["N", 0.3333, 0.6667, 0.1764], ["N", 0.3333, 0.1667, 0.1764], ["N", 0.5, 0.5, 0.1764], ["N", 0.6667, 0.8333, 0.1764], ["N", 0.5, 0.0, 0.1764], ["N", 0.6667, 0.3333, 0.1764], ["N", 0.8333, 0.6667, 0.1764], ["N", 0.8333, 0.1667, 0.1764], ["Ga", 0.0, 0.5, 0.2173], ["Ga", 0.1667, 0.8333, 0.2173], ["Ga", 0.0, 0.0, 0.2173], ["Ga", 0.1667, 0.3333, 0.2173], ["Ga", 0.3333, 0.6667, 0.2173], ["Ga", 0.3333, 0.1667, 0.2173], ["Ga", 0.5, 0.5, 0.2173], ["Ga", 0.6667, 0.8333, 0.2173], ["Ga", 0.5, 0.0, 0.2173], ["Ga", 0.6667, 0.3333, 0.2173], ["Ga", 0.8333, 0.6667, 0.2173], ["Ga", 0.8333, 0.1667, 0.2173], ["N", 0.1667, 0.6667, 0.2307], ["N", 0.3333, 1.0, 0.2307], ["N", 0.1667, 0.1667, 0.2307], ["N", 0.3333, 0.5, 0.2307], ["N", 0.5, 0.8333, 0.2307], ["N", 0.5, 0.3333, 0.2307], ["N", 0.6667, 0.6667, 0.2307], ["N", 0.8333, 1.0, 0.2307], ["N", 0.6667, 0.1667, 0.2307], ["N", 0.8333, 0.5, 0.2307], ["N", 0.0, 0.8333, 0.2307], ["N", 1.0, 0.3333, 0.2307], ["H", 0.3333, 1.0, 0.2521], ["H", 0.1667, 0.1667, 0.2521], ["H", 0.3333, 0.5, 0.2521], ["H", 0.5, 0.8333, 0.2521], ["H", 0.6667, 0.6667, 0.2521], ["H", 0.6667, 0.1667, 0.2521], ["H", 0.8333, 0.5, 0.2521], ["H", 0.0, 0.8333, 0.2521], ["H", 1.0, 0.3333, 0.2521], ["In", 0.4688, 0.0199, 0.7418], ["O", 0.8061, 0.609, 0.6269], ["Si", 0.681, 0.1748, 0.9511], ["O", 0.5967, 0.7582, 0.9627], ["In", 0.1224, 0.0137, 0.8356], ["O", 0.161, 0.3729, 0.9598], ["O", 0.3877, 0.5583, 0.9289], ["O", 0.5726, 0.3695, 0.6603], ["O", 0.8512, 0.0357, 0.7297], ["O", 0.3231, 0.3264, 0.6699], ["O", 0.0717, 0.524, 0.7282], ["In", 0.6253, 0.3612, 0.7603], ["O", 0.3078, 0.0184, 0.6688], ["In", 0.2602, 0.7805, 0.8076], ["O", 0.0325, 0.1255, 0.8159], ["O", 0.9948, 0.529, 0.6251], ["O", 0.2554, 0.4548, 0.7495], ["Si", 0.1173, 0.1938, 0.8777], ["Si", 0.78, 0.7055, 0.8325], ["O", 0.9936, 0.5404, 0.965], ["O", 0.9268, 0.4677, 0.8818], ["Si", 0.0102, 0.8261, 0.7894], ["O", 0.9595, 0.0498, 0.872], ["O", 0.753, 0.1115, 0.8667], ["Si", 0.9874, 0.6714, 0.952], ["O", 0.7351, 0.5359, 0.7326], ["In", 0.5136, 0.7381, 0.8012], ["O", 0.1042, 0.325, 0.8642], ["O", 0.5232, 0.5703, 0.8667], ["O", 0.2684, 0.9929, 0.734], ["O", 0.7081, 0.825, 0.6235], ["O", 0.6047, 0.243, 0.8444], ["O", 0.9487, 0.7916, 0.8226], ["O", 0.7876, 0.9729, 0.6693], ["O", 0.677, 0.8547, 0.881], ["O", 0.4817, 0.1475, 0.7782], ["O", 0.3813, 0.8232, 0.6635], ["O", 0.1147, 0.3157, 0.6246], ["O", 0.8538, 0.4612, 0.6705], ["In", 0.1332, 0.1961, 0.6532], ["O", 0.4763, 0.0144, 0.6264], ["O", 0.7809, 0.1493, 0.7992], ["O", 0.9562, 0.7924, 0.7202], ["O", 0.4132, 0.9433, 0.8846], ["Si", 0.5458, 0.6289, 0.9419], ["O", 0.6667, 0.901, 0.7703], ["O", 0.7927, 0.7127, 0.8669], ["O", 0.2893, 0.6043, 0.8128], ["O", 0.7157, 0.8018, 0.8206], ["Si", 0.8034, 0.0141, 0.8845], ["O", 0.429, 0.3452, 0.7516], ["O", 0.7902, 0.099, 0.6228], ["In", 0.5796, 0.1071, 0.8117], ["O", 0.5817, 0.9287, 0.7211], ["O", 0.7417, 0.6313, 0.6855], ["O", 0.6794, 0.2061, 0.919], ["O", 0.6606, 0.3062, 0.9642], ["Si", 0.3541, 0.6584, 0.6552], ["O", 0.6495, 0.6555, 0.9158], ["O", 0.1453, 0.1968, 0.9111], ["Si", 0.0566, 0.5827, 0.8995], ["O", 0.3357, 0.2039, 0.6248], ["Si", 0.8381, 0.4791, 0.636], ["In", 0.8533, 0.9924, 0.7949], ["In", 0.6715, 0.3968, 0.6965], ["In", 0.1534, 0.7401, 0.7412], ["O", 0.1753, 0.9426, 0.8958], ["O", 0.8327, 0.2005, 0.9637], ["O", 0.992, 0.6582, 0.9187], ["In", 0.1683, 0.0153, 0.9343], ["O", 0.6063, 0.2328, 0.7252], ["O", 0.2237, 0.5404, 0.6716], ["Si", 0.6532, 0.697, 0.8828], ["Si", 0.2505, 0.8742, 0.8774], ["O", 0.1978, 0.8377, 0.6267], ["O", 0.178, 0.7049, 0.8809], ["O", 0.5042, 0.6853, 0.6685], ["O", 0.1297, 0.5096, 0.9179], ["O", 0.0242, 0.0347, 0.9604], ["O", 0.7837, 0.3778, 0.7844], ["O", 0.724, 0.3365, 0.6218], ["Si", 0.7899, 0.6915, 0.7173], ["In", 0.1714, 0.3753, 0.8199], ["O", 0.2255, 0.8947, 0.8436], ["O", 0.2371, 0.1877, 0.8594], ["Si", 0.2393, 0.528, 0.9425], ["In", 0.5217, 0.3261, 0.9364], ["In", 0.5698, 0.139, 0.8832], ["O", 0.3429, 0.1686, 0.9576], ["O", 0.5544, 0.0302, 0.9629], ["In", 0.0609, 0.5582, 0.683], ["O", 0.0441, 0.2849, 0.7148], ["O", 0.9951, 0.3296, 0.7673], ["In", 0.1435, 0.9391, 0.6971], ["O", 0.3554, 0.6536, 0.6225], ["O", 0.1648, 0.9707, 0.7943], ["Si", 0.0155, 0.1259, 0.7208], ["O", 0.5049, 0.5887, 0.7755], ["O", 0.058, 0.7127, 0.7813], ["O", 0.9024, 0.8536, 0.7731], ["O", 0.0606, 0.0765, 0.6918], ["Si", 0.4278, 0.3354, 0.6459], ["O", 0.8273, 0.06, 0.9163], ["O", 0.1282, 0.8268, 0.9608], ["O", 0.5226, 0.3057, 0.8943], ["Si", 0.374, 0.4418, 0.7678], ["In", 0.5723, 0.415, 0.8563], ["Si", 0.0958, 0.3999, 0.74], ["In", 0.5858, 0.8976, 0.6786], ["Si", 0.8193, 0.9836, 0.636], ["O", 0.5338, 0.4941, 0.9606], ["In", 0.2722, 0.136, 0.7651], ["O", 0.6952, 0.5429, 0.8238], ["O", 0.4776, 0.8962, 0.8172], ["O", 0.6949, 0.7632, 0.7253], ["Si", 0.7013, 0.9023, 0.7375], ["Si", 0.3358, 0.9316, 0.6452], ["O", 0.8513, 0.6756, 0.9629], ["In", 0.9942, 0.187, 0.94], ["O", 0.9818, 0.3865, 0.8186], ["O", 0.9771, 0.0093, 0.6285], ["O", 0.4896, 0.4799, 0.6254], ["O", 0.1571, 0.7568, 0.6981], ["In", 0.6524, 0.6404, 0.6491], ["O", 0.34, 0.8238, 0.7643], ["O", 0.1037, 0.1309, 0.7474], ["O", 0.2826, 0.6535, 0.9639], ["In", 0.9076, 0.3125, 0.8582], ["O", 0.2975, 0.3358, 0.7947], ["Si", 0.8823, 0.3152, 0.7907]]}, "definitions": "The barrier for holes is the channel's valence edge less the insulator's, and that for electrons is the insulator's conduction edge less the channel's. By our own rule, the glass's valence edge passes over one filled level for every 20 anions, which in oxides usually puts it 0.2 to 0.7 eV under the highest, and with nitrogen can put it further. Its conduction edge passes over up to as many empty levels that are spread over fewer than ten atoms.", "run_times": ["r²SCAN and HSE06 on the channel's crystal (4 atoms): 11 s on 16 vCPUs (Intel Xeon).", "melt, quench and vibrations of the glass with PET-MAD, 6 runs (121 atoms): 1,505 to 3,036 s each on 4 vCPUs (AMD EPYC, Intel Xeon).", "r²SCAN relaxation of the glass in the DFT code, 6 runs (121 atoms): 483 to 802 s each on 16 vCPUs (AMD EPYC, Intel Xeon).", "levels of the glass in the DFT code, once with HSE06 and twice with dielectric-dependent PBE0, 6 runs (121 atoms): 249 to 633 s each on 16 vCPUs (AMD EPYC, Intel Xeon).", "melt and quench of the insulator on the channel with PET-MAD, 10 runs (298 atoms): 911 to 1,715 s each on 16 vCPUs (AMD EPYC, Intel Xeon).", "r²SCAN relaxation of the stack in the DFT code, 10 runs (388 atoms): 369 to 1,154 s each on 16 vCPUs (AMD EPYC, Intel Xeon)."]}